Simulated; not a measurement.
{"formula": "Hg2Ge2AsP3", "space_group": "C2", "property": "self-trapping of a carrier as a small polaron", "of": {"carrier": "hole"}, "method": {"name": "r²SCAN supercell at one k-point, searched from several distortions in PBEsol, with the carrier's self-interaction avoided by taking its energy from an orbital of the distorted, neutral cell and its forces from a run with a twentieth of it", "program": "VASP 6.6.1, with our DFT code for the permittivities", "known_error": "In 34 cases in oxides and halides, of which only three were free holes, it agreed with measurement on whether a carrier traps itself."}, "notes": ["Only a few of the crystal's bonds and sites were distorted, so a trap elsewhere isn't ruled out.", "The values leave out spin–orbit coupling.", "The remaining notes are on the crystal's structure and ground state.", "The ground state's two gaps alone don't show whether spin–orbit coupling has inverted the bands."], "caution": "The crystal's structure or ground state is in some doubt; see the notes after the results.", "structure": {"cell": {"a": 12.421, "b": 5.773, "c": 5.803, "beta": 117.37}, "sites": [["Hg", "4c", 0.1303, 0, 0.8684], ["Ge", "4c", 0.1263, 0.4854, 0.38], ["As", "2a", 0, 0.7164, 0], ["P", "2b", 0, 0.2701, 0.5], ["P", "4c", 0.2494, 0.2365, 0.282]], "relaxed_in": "r²SCAN", "starting_structure": "a calculated one from the Open Quantum Materials Database"}, "values": {"trapping_energy_eV": 0.0}, "ground_state": {"method": "r²SCAN", "program": "our DFT code", "energy_above_hull_meV_per_atom": 22, "magnetic_order": "none"}, "notes_on_the_results": {"notes": ["The supercell has 48 atoms, and its images lie 10.7 Å apart. In that cell, at one mean-value k-point, away from Γ, VASP relaxed four starting distortions with PBEsol, in which none bound the hole, and then the likeliest of them with r²SCAN. In r²SCAN, at that k-point, the undistorted cell's highest filled orbital is 42% on P, 26% on As, 22% on Hg and 11% on Ge, counting only what lies within spheres about the atoms.", "No self-trapped hole was found. From the likeliest starting structure it spread too far to count as localised in both functionals, even when the forces that it exerts on the atoms were artificially increased. So the trapping energy is given as 0. A large polaron, wider than the cell, isn't ruled out.", "A starting distortion around a single atom was calculated for P, Hg and As, and for no other element. The valence-band top is mixed with Hg's 5d levels, which r²SCAN puts too high. That favours a free hole, so a hole that would trap itself may have been missed.", "The remaining notes are on the crystal's structure and ground state.", "In r²SCAN, a gap as narrow as this crystal's is often half the real one, or less."]}, "run_times": {"this_property": ["Our DFT code, r²SCAN single point (8 atoms, 48 k-points): 9 s on 4 vCPUs (Intel Xeon Platinum 8488C).", "Our DFT code, r²SCAN DFPT permittivity and Born charges with their ground state (8 atoms, 50 k-points): 1.9 min on 16 vCPUs (AMD EPYC).", "Our DFT code, r²SCAN DFPT Γ-point phonons with their ground state (8 atoms, 50 k-points): 11 min on 16 vCPUs (AMD EPYC)."]}}